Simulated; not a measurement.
{"formula": "DyPdGa2", "space_group": "Cmcm", "property": "Bader charges", "method": {"name": "r²SCAN, with Bader's analysis of the density", "program": "our DFT code", "known_error": "In our tests on ten compounds of lanthanides with 4f in the core, our DFT code's charge on the lanthanide was 0.03 to 0.08 e higher than VASP's, and no other element's differed by more."}, "notes": ["A Bader charge is not an oxidation state: in a salt it's usually smaller, and in an alloy it also counts how the atoms share the space.", "Our own script averages the atoms' charges, and gives any maximum of the density on a bond between two like atoms of a non-metal or metalloid to those atoms.", "Electrons between the atoms, as in an electride, count as an atom's unless the density has a maximum there.", "The remaining notes are on the crystal's structure and ground state.", "Dy is calculated as trivalent, with its 4f electrons held in the core, so their moment and levels are left out. Its PAW file is pslibrary's, regenerated with an added f projector that was set by agreement with VASP."], "structure": {"cell": {"a": 4.407, "b": 10.066, "c": 6.561}, "sites": [["Dy", "4c", 0, 0.0895, 0.25], ["Pd", "4c", 0, 0.7996, 0.25], ["Ga", "8f", 0, 0.3731, 0.0545]], "relaxed_in": "r²SCAN", "starting_structure": "a calculated one from the Materials Project"}, "values": {"mean_charges_e": {"Dy": 1.58, "Pd": -1.13, "Ga": -0.22}, "mean_basin_volumes_Å3": {"Dy": 16.5, "Pd": 21.1, "Ga": 17.6}}, "ground_state": {"method": "r²SCAN", "program": "our DFT code", "energy_above_hull_meV_per_atom": 0, "magnetic_order_without_4f_moments": "none"}, "run_times": {"this_property": ["Our DFT code, r²SCAN single point with Bader charges (8 atoms, 600 k-points): 33 s on 4 vCPUs (AMD EPYC)."]}}